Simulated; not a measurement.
{"formula": "Pt3Sn", "space_group": "Pm-3m", "property": "orbital make-up of the electronic states", "method": {"name": "r²SCAN, with Löwdin's projections of the states", "program": "our DFT code", "known_error": "In our tests on 61 crystals, our DFT code and VASP agreed within 0.05 eV on a centre and 1 point on a share nine times in ten, but another choice of orbitals often changes a share by 10 to 60% of itself, and typically moves a centre by 0.1 eV, or by 0.3 for an early metal's d and 0.7 for a metal's p."}, "notes": ["Our DFT code projects the states on free atoms' orbitals, made orthogonal by Löwdin's method, and our own script averages over energy, so counts and shares are approximate.", "A shell's centre is the mean energy of the middle 80% of its filled states, over all its element's atoms, and its marks are the means around their 10% and 90% points. Its count includes its share of the bonds, so a formally empty shell has one too.", "Energies are from the Fermi level, and states are counted down to −12 eV, or −17 for Sn 5s and Sn 5p. A shell may have gaps between its marks, so its centre is a mean and needn't be a level. Weight in a distant band can pull a mark far out, and the centre too.", "Densities of states are of both spins, and are converged to about 5%, except beside narrow peaks and in dips. Those at the Fermi level are averaged over about 0.1 eV, so beside a steep edge they take in its tail.", "The rest of the states lies in shells that aren't named, such as most elements' outer s, or in no orbital, as between the atoms. Most metals' empty p shells aren't projected on, so their neighbours' counts and shares take in part of that weight.", "These states are calculated without spin–orbit coupling, which would split Pt 5d and Sn 5p."], "structure": {"cell": {"a": 4.025}, "sites": [["Pt", "3c", 0, 0.5, 0.5], ["Sn", "1a", 0, 0, 0]], "relaxed_in": "r²SCAN", "starting_structure": "a measured one from the Crystallography Open Database"}, "values": {"filled_shells": {"Pt 5d": {"electrons_per_atom": 9.1, "centre_eV": -3.51, "lower_mark_eV": -6.0, "upper_mark_eV": -1.3}, "Sn 5s": {"electrons_per_atom": 1.4, "centre_eV": -8.35, "lower_mark_eV": -10.9, "upper_mark_eV": -1.4}, "Sn 5p": {"electrons_per_atom": 2.5, "centre_eV": -5.53, "lower_mark_eV": -7.9, "upper_mark_eV": -2.4}}, "states_at_the_fermi_level_per_eV_per_atom": 0.3, "mean_states_per_eV_per_atom_in_ranges_from_the_fermi_level": {"−1.5 to 0 eV": 0.65, "−0.3 to 0 eV": 0.38, "0 to 0.3 eV": 0.18, "0 to 1.5 eV": 0.43}, "shares_at_the_fermi_level_percent": {"Pt 5d": 93, "Sn 5p": 6, "the rest": 1}, "states_at_the_fermi_level_per_eV_per_atom_of_its_element": {"Pt 5d": 0.38, "Sn 5s": 0.0, "Sn 5p": 0.067}}, "ground_state": {"method": "r²SCAN", "program": "our DFT code", "energy_above_hull_meV_per_atom": 0, "magnetic_order": "none"}, "notes_on_the_results": {"notes": ["Within 1.5 eV of the Fermi level the density of states, per eV and atom and averaged over about 0.1 eV, is highest (1.42) at the lower end of that range. Within 1.5 eV of the Fermi level it is lowest (0.13) at +0.20 eV.", "The remaining notes are on the crystal's structure and ground state.", "Spin–orbit coupling takes the ground state's density of states at the Fermi level from 0.30 to 0.37 per eV per atom."]}, "run_times": {"this_property": ["Our DFT code, r²SCAN single point with density of states (4 atoms, 9×9×9 k-mesh, 16×16×16 k-mesh for the density of states): 12 s on 4 vCPUs (Intel Xeon)."]}}